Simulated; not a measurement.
{"formula": "Li2PbCeSe4", "space_group": "P2/m", "property": "electric field gradients and quadrupole couplings", "method": {"name": "r²SCAN", "program": "dft", "known_error": "In our tests on 74 crystals, 83 quadrupole couplings of various elements lay typically 10% from the measured ones, and within 25% four times in five, though small ones can be far off."}, "notes": ["The gradients are for atoms at rest. Vzz is the tensor's principal value of largest size. A coupling is the size of eQVzz/h, for the isotope's tabulated quadrupole moment Q (Stone, IAEA, INDC(NDS)-0833, 2021). A site's number counts its element's sites in the structure's order.", "Spin–orbit coupling is left out, which can move the gradients at and beside Pb and Ce. In our tests it moved some heavy elements' by next to nothing, and Bi's in Bi₂Se₃ by over half.", "We haven't compared a gradient at Pb with measurement, so the known error doesn't cover it.", "The remaining notes are on the crystal's structure and ground state.", "r²SCAN leaves the 4f electron of trivalent Ce at the Fermi level, which can make an insulator a metal. A partly filled 4f shell has several states in r²SCAN, and a calculation can end in one that is up to 0.1 eV per atom above the lowest.", "The ground state's two gaps alone don't show whether spin–orbit coupling has inverted the bands.", "Without spin–orbit coupling, the gap in r²SCAN of a compound of Pb, Bi or Po can be far wider than the real one, as it is in PbTe and Bi₂Te₃.", "With spin–orbit coupling a gap in r²SCAN is usually too narrow, unless the bands are inverted, so it needn't be nearer the real one than the gap without."], "caution": "The crystal's structure or ground state is in some doubt; see the notes after the results.", "values": {"sites": {"Li1": {"Vzz_1e21_V_per_m2": 0.034, "asymmetry": 0.6, "Vzz_axis": "at 63° to its shortest bond (to Se)", "isotope": "7Li", "quadrupole_coupling_size_MHz": 0.033, "highest_NQR_line_MHz": 0.017}, "Li2": {"Vzz_1e21_V_per_m2": -0.025, "asymmetry": 0.74, "Vzz_axis": "along b", "isotope": "7Li", "quadrupole_coupling_size_MHz": 0.024, "highest_NQR_line_MHz": 0.013}, "Pb": {"Vzz_1e21_V_per_m2": 4.68, "asymmetry": 0.23}, "Ce": {"Vzz_1e21_V_per_m2": null}, "Se1": {"Vzz_1e21_V_per_m2": -6.7, "asymmetry": 0.35}, "Se2": {"Vzz_1e21_V_per_m2": 4.76, "asymmetry": 0.04}}}, "structure": {"cell": {"a": 6.895, "b": 4.188, "c": 7.345, "beta": 110.41}, "sites": [["Li", "1a", 0, 0, 0], ["Li", "1f", 0, 0.5, 0.5], ["Pb", "1e", 0.5, 0.5, 0], ["Ce", "1g", 0.5, 0, 0.5], ["Se", "2m", 0.2414, 0, 0.7249], ["Se", "2n", 0.2437, 0.5, 0.2601]], "relaxed_in": "r²SCAN", "starting_structure": "a calculated one from the Alexandria database"}, "ground_state": {"method": "r²SCAN", "program": "dft", "energy_above_hull_meV_per_atom": 50, "magnetic_order": "none"}, "notes_on_the_results": {"notes": ["In 10²¹ V/m², Vzz comes out as −7.8 (asymmetry 0.62) at Ce. That isn't given as a value, since the f shell may be partly filled, and this calculation can't be relied on for which of its orbitals are filled.", "The remaining notes are on the crystal's structure and ground state.", "Its Ce comes out tetravalent, with no moment, which is doubtful in a compound without N, O, F or Cl: in our tests Ce was trivalent in all 30 such compounds that had a gap and a measured structure, though most of their formulas ask for that. So the real crystal, if it exists, may have moments on Ce, and then a narrower gap or none, whatever the method's usual error."]}, "run_times": {"this_property": ["r²SCAN single point with electric field gradients (8 atoms, 200 k-points): 55 s on 4 vCPUs (Intel Xeon)."]}}